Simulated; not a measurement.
{"formula": "Ca2TiSnSi2O10", "space_group": "P-1", "property": "point defect", "of": {"defect": "Li on Ca's site"}, "method": {"name": "DD-RSH-CAM supercell at one k-point, with the atoms held where r²SCAN left them after a search in PBEsol, and corrected for its size", "program": "VASP 6.6.1, with our DFT code for the band gap and the permittivities, and pydefect 0.10.1 for the correction", "known_error": "Four deep acceptors' levels were 0.4 to 1.2 eV deeper than measured."}, "notes": ["Charges from +1 to −1 were calculated, in a supercell of 80 atoms whose images lie 10.1 Å apart. There, at one mean-value k-point, away from Γ, VASP relaxed nine defect structures with PBEsol, and then, with r²SCAN, the best at each charge that the defect held. A relaxation stops, often at its first step in the second functional, once it is predicted to gain under 4 meV more in the first or 8 meV in the second, and that gain is counted. One that runs out of steps may have up to 50 meV left. The size correction (after Kumagai and Oba) uses a static permittivity of 11 to 21 by axis.", "VASP then ran DD-RSH-CAM on three of the defect's structures and on the perfect cell, with the atoms held. Those are the states that were stable in r²SCAN or might become so, and the hybrid hasn't tested any other charge. The valence-band top is the perfect cell's highest level, moved by r²SCAN's step from its k-point to the true top, and the gap of 7.1 eV is DD-RSH-CAM's by our DFT code. These values leave out spin–orbit coupling, which hardly changes the ground state's gap. DD-RSH-CAM's share of exact exchange falls from 100% at short range to 28% at long range, which is the inverse of the crystal's electronic permittivity, and is half way between at 0.3 Å. Where a band edge is made of d levels whose shell isn't full, DD-RSH-CAM's gap can be far too wide: by 1 to 3 eV in the monoxides from MnO to NiO (Liu et al., 2020, J. Phys.: Condens. Matter 32, 015502). In our tests it is 0.7 eV too wide in TiO₂, whose shell is empty, and in LiCoO₂, whose cobalt has no moment, it is 6.5 eV where HSE06 gives 4.2.", "This Li has no valence electron left to give once the defect's charge is −1, so at +1 the further holes are on the host's atoms. Only the nearest neighbours are listed, so longer bonds may be left out.", "The remaining notes are on the crystal's structure and ground state.", "In a wide-gap oxide of Ti, V, Nb, Ta, Mo or W, the gap in r²SCAN is typically 0 to 15% below the measured edge of absorption, by our tests."], "caution": "Some of these results are doubtful; see the notes after them.", "structure": {"cell": {"a": 5.462, "b": 5.534, "c": 7.132, "alpha": 104.47, "beta": 103.35, "gamma": 106.02}, "sites": [["Ca", "2i", 0.3334, 0.6666, 0.2245], ["Ti", "1a", 0, 0, 0], ["Sn", "1b", 0, 0, 0.5], ["Si", "2i", 0.3211, 0.6837, 0.7513], ["O", "2i", 0.0799, 0.9243, 0.2405], ["O", "2i", 0.1001, 0.6843, 0.8735], ["O", "2i", 0.2682, 0.3871, 0.5994], ["O", "2i", 0.3222, 0.8879, 0.6206], ["O", "2i", 0.386, 0.2418, 0.0783]], "relaxed_in": "r²SCAN", "starting_structure": "a calculated one from the Materials Project"}, "values": {"host_band_gap_eV": 7.09, "stable_charges": [1, 0, -1], "transition_levels": [{"charges": "+1/0", "above_valence_band_eV": 1.26, "below_conduction_band_eV": 5.83}, {"charges": "0/-1", "above_valence_band_eV": 2.66, "below_conduction_band_eV": 4.43}]}, "ground_state": {"method": "r²SCAN", "program": "our DFT code", "energy_above_hull_meV_per_atom": 1, "magnetic_order": "none"}, "notes_on_the_results": {"notes": ["As the Fermi level rises through the gap, the defect's charge goes from +1 to 0, then −1. (+1/0) lies 1.26 eV above the valence-band top and 5.83 eV below the conduction-band bottom. (0/−1) lies 2.66 eV above the valence-band top and 4.43 eV below the conduction-band bottom.", "Counting from the valence-band top, the study from r²SCAN's energies, in HSE06's gap of 5.0 eV, has (+1/0) unsettled at 0.12 eV; (0/−1) at 1.51 eV. That puts (0/−1) 3.53 eV below HSE06's conduction-band bottom. That study's energy at a charge of 0 isn't plain r²SCAN's, whose self-interaction tends to spread a carrier. The trapped hole's energy is taken from its orbital, as calculated in the same structure without that carrier.", "At a charge of −1, it has 4 O at 2.04 to 2.17 Å, where Ca had 6 O at 2.25 to 2.57 Å (of which 3 O are now 2.93 to 3.33 Å away), and lies 0.8 Å off the site. At a charge of 0, with one unpaired electron and 83% of the atoms' spin on one O, it has 4 O at 2.05 to 2.12 Å, where Ca had 6 O at 2.25 to 2.57 Å (of which 3 O are now 2.98 to 3.50 Å away), and lies 0.9 Å off the site. At a charge of +1, it has 5 O at 2.13 to 2.32 Å, where Ca had 6 O at 2.25 to 2.57 Å (of which 1 O is now 2.88 Å away), and lies 0.3 Å off the site, and 2 O atoms have moved 0.7 to 0.8 Å off their sites, and two O have formed a bond of 1.53 Å.", "At a charge of +1, DD-RSH-CAM leaves a force of 1.9 eV/Å, net of any in the perfect cell, on an atom, so that state might gain up to some tenths of an eV by relaxing. With self-interaction taken out, the study in r²SCAN traps a hole 1.51 eV from the valence-band top, at a charge of 0. Methods can differ by half an eV or more on such a carrier, even on one structure.", "In the study in r²SCAN, the last hole at a charge of +1 is bound hardly more deeply, if at all, than one that traps itself in the perfect crystal, which gains 1.06 eV with its self-interaction avoided. So it may belong or pass to the host, and that charge may not be stable."]}, "run_times": {"this_property": ["Our DFT code, r²SCAN DFPT permittivity and Born charges with their ground state (16 atoms, 60 k-points, further k-points of its own for the field's response): 12 s on 16 vCPUs (Intel Xeon).", "Our DFT code, RPA@r²SCAN dielectric matrix at one q-point with its ground state (16 atoms, 4 k-points, 792 empty bands, 150 eV screening cutoff): 30 s on 16 vCPUs (Intel Xeon).", "Our DFT code, DD-RSH-CAM single point (16 atoms, 36 k-points): 59 s on 16 vCPUs (Intel Xeon).", "Our DFT code, DD-RSH-CAM's screened stand-in single point with band energies (16 atoms, 36 k-points, bands at 6 k-points): 1.7 min on 16 vCPUs (Intel Xeon).", "Our DFT code, r²SCAN single point (16 atoms, 60 k-points): 14 s on 4 vCPUs (Intel Xeon).", "Our DFT code, HSE06 single point with band energies (16 atoms, 36 k-points, bands at 6 k-points): 74 s on 16 vCPUs (AMD EPYC).", "Our DFT code, r²SCAN single point with band energies (16 atoms, 120 k-points, bands at 4 k-points): 10 s on 16 vCPUs (AMD EPYC).", "Our DFT code, r²SCAN DFPT Γ-point phonons, permittivity and Born charges with their ground state (16 atoms, 60 k-points, further k-points of its own for the field's response): 32 s on 16 vCPUs (AMD EPYC).", "pydefect, finite-size charge corrections, 21 runs: 2 to 4 s each on 4 vCPUs (AMD EPYC), summing to 63 s.", "Its runs, timed or not, include those on the perfect crystal, and the semilocal search for the defect's structures."]}}